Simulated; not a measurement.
{"formula": "CrSe3", "space_group": "P2_1/m", "property": "electric field gradients and quadrupole couplings", "method": {"name": "r²SCAN+rVV10", "program": "dft", "known_error": "In our tests on 74 crystals, none a known magnet or with a U, 83 quadrupole couplings lay typically 10% from the measured ones, but small ones can be far off, and in four salts with nearly degenerate d orbitals Fe's Mössbauer splittings were mostly 1.6 to 3 times too large."}, "notes": ["The gradients are for atoms at rest. Vzz is the tensor's principal value of largest size. A coupling is the size of eQVzz/h, for the isotope's tabulated quadrupole moment Q (Stone, IAEA, INDC(NDS)-0833, 2021). A site's number counts its element's sites in the structure's order.", "The gradients are those of the magnetic state, whose order, uneven filling of the orbitals or slight distortion can give a site a gradient or an asymmetry that the structure's symmetry forbids. Where it makes a site's atoms differ, the largest is given. An NQR line leaves out the hyperfine field of that order, which would split it.", "The remaining notes are on the crystal's structure and ground state.", "r²SCAN+rVV10 can choose the wrong magnetic order, or give one to a crystal that really has none."], "caution": "The crystal's structure or ground state is in some doubt; see the notes after the results.", "values": {"sites": {"Cr": {"Vzz_1e21_V_per_m2": -1.88, "asymmetry": 0.41, "Vzz_axis": "at 44° to its shortest bond (to Se)", "isotope": "53Cr", "quadrupole_coupling_size_MHz": 6.81, "highest_NQR_line_MHz": 3.5}, "Se1": {"Vzz_1e21_V_per_m2": 39.3, "asymmetry": 0.27}, "Se2": {"Vzz_1e21_V_per_m2": 5.19, "asymmetry": 0.71}, "Se3": {"Vzz_1e21_V_per_m2": 39.8, "asymmetry": 0.15}}}, "structure": {"cell": {"a": 6.919, "b": 3.477, "c": 7.61, "beta": 96.18}, "sites": [["Cr", "2e", 0.2029, 0.25, 0.1419], ["Se", "2e", 0.5377, 0.25, 0.7392], ["Se", "2e", 0.8369, 0.25, 0.0944], ["Se", "2e", 0.8294, 0.25, 0.6175]], "relaxed_in": "r²SCAN+rVV10", "starting_structure": "a calculated one from the Alexandria database"}, "ground_state": {"method": "r²SCAN+rVV10", "program": "dft", "energy_above_hull_meV_per_atom": 106, "magnetic_order": "antiferromagnetic", "kind_of_order_is_decided_in_this_method": false}, "notes_on_the_results": {"notes": ["By Löwdin's projections, Cr's d orbitals hold 4.86 electrons, and dxy + dx²−y² − (dxz + dyz)/2 − dz² is 0.00, with z along the axis of Vzz. These counts move charge from anions to cations, so they compare only between sites with like neighbours, and to about 0.03 electron. A positive imbalance makes Vzz more positive, but uneven p orbitals, which aren't counted, often outweigh it.", "The remaining notes are on the crystal's structure and ground state.", "Another structure of this formula, one built by analogy with a form of CrTe₃, in space group P2_1/c, lies 102 meV per atom below the crystal.", "The magnetic order is undecided, since the lowest states are too close to rank with confidence.", "Calculated moments can open a gap as narrow as this crystal's in one that is really a metal, as r²SCAN's do in TaSe₂, though a real gap may also be wider."]}, "run_times": {"this_property": ["r²SCAN+rVV10 single point with electric field gradients, 2 runs (16 atoms, spin-polarised): 68 s (240 k-points) and 2.2 min (540 k-points) on 16 vCPUs (AMD EPYC).", "r²SCAN+rVV10 single point (16 atoms, 252 k-points, spin-polarised): 93 s on 16 vCPUs (AMD EPYC).", "Together these used 79 vCPU-minutes."]}}